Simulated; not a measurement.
{"formula": "Tl2ReOCl5", "space_group": "I4mm", "property": "effective masses", "method": {"name": "r²SCAN+rVV10 without spin–orbit coupling or phonons, as the bare bands' conductivity masses, averaged over each edge's carriers at 300 K", "program": "The DFT code and BoltzTraP2 26.3.1"}, "notes": ["A carrier's mass is the harmonic mean over directions.", "The distance to the next band is the least at one k-point, among the states within 0.1 eV of the edge.", "Spin–orbit coupling on its heavy atoms can change the masses markedly.", "Coordinates of k are in the reciprocal axes of the conventional cell."], "caution": "Some of these results are doubtful; see the notes after them.", "structure": {"cell": {"a": 7.042, "c": 8.934}, "sites": [["Tl", "4b", 0, 0.5, 0], ["Re", "2a", 0, 0, 0.2284], ["O", "2a", 0, 0, 0.0406], ["Cl", "2a", 0, 0, 0.5014], ["Cl", "8c", 0.2383, 0.2383, 0.2527]], "relaxed_in": "r²SCAN+rVV10", "starting_structure": "a calculated one from the Alexandria database"}, "values": {"electron_mass_mₑ": 2.3, "electron_masses_by_direction_mₑ": {"in the ab plane": 2.3, "along c": 2.1}, "electron_density_of_states_mass_mₑ": 3.9, "effective_density_of_conduction_states_at_300_K_per_cm3": 1.9e+20, "conduction_bottom_at": "Γ", "distance_to_the_next_conduction_band_eV": 0.0, "hole_mass_mₑ": 2.9, "hole_masses_by_direction_mₑ": {"in the ab plane": 2.6, "along c": 3.8}, "hole_density_of_states_mass_mₑ": 11, "effective_density_of_valence_states_at_300_K_per_cm3": 9.1e+20, "valence_top_at": "zone-boundary point k = (0.5, 0.5, 0)", "distance_to_the_next_valence_band_eV": 1.56}, "ground_state": {"method": "r²SCAN+rVV10", "program": "dft", "energy_above_hull_meV_per_atom": 68, "magnetic_order": "none"}, "notes_on_the_results": {"notes": ["Two bands meet at the conduction bottom, to within 5 meV.", "HSE06 puts the valence top at zone-boundary point k = (0, 0, 1), so the holes' masses may differ from these.", "The gap of these bands, 0.87 eV, is well under HSE06's with spin–orbit coupling, 1.87, so their edges may be other states than the real ones, or have other shapes.", "The remaining notes are on the crystal's structure and ground state.", "At its size, the gap in r²SCAN+rVV10 is typically 20 to 40% too narrow, by our tests, and can be under half the real one."], "on_the_method": {"known_error": "These bands' gap is far from HSE06's, which our tests don't cover, and a light band's mass can then be off by a factor of two or more."}}, "run_times": {"this_property": ["r²SCAN+rVV10 single point with band energies (9 atoms, 5×5×5 k-mesh, bands at 30 k-points): 18 s on 4 vCPUs (Intel Xeon).", "r²SCAN+rVV10 single point with band energies, 4 runs (9 atoms, 5×5×5 k-mesh): from 12 s (bands at 172 k-points) to 31 s (bands at 320 k-points) on 16 vCPUs (Intel Xeon), summing to 75 s.", "BoltzTraP2, band interpolation and Boltzmann transport (9 atoms, 3 bands, 411 irreducible k-points): 5 s on 4 vCPUs (AMD EPYC).", "Together these used 22 vCPU-minutes."]}}